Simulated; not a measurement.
{"series": "Capture at the (-3/-4) level of Sb on a cation's site, in several hosts", "what_changes": "the host", "about": "These values are gathered from the members' own records, and the series may have further members that aren't given here. A pair of members is compared in the methods that have both. The methods disagree on it if two put it in opposite orders, each by more than any stated margin, and it's otherwise too close to tell if one is within that margin. Signs are counted likewise. A percentage is null where the mean size is within the margin. Agreement between methods doesn't show that they're right.", "quantities": [{"quantity": "the level above the valence band, in eV", "methods_and_checks": ["DFT, in supercells of 120 to 224 sites, with the screened hybrid HSE06, r²SCAN with 1/ε∞ of exact exchange (DD-r²SCAN), the middle-range hybrid HISS and plain r²SCAN. Each has its own band edges and its own curves, along the line between the two charges' minima. A small v is a vacancy. HSE06's levels passed their lab check, missing 55 measured ones, mostly in Si, Ge and GaN, by 0.13 eV on average (10% of the gap), while HISS's and r²SCAN's failed it. HSE06's differences within a host missed by 0.14 eV, nearly their own mean size, its only three in oxides were about 0.4 eV too shallow, and no gate oxide or silicon nitride was checked."], "members": [{"member": "Sb_Y in bixbyite Y₂O₃", "note": "It lies on site 2 of Y's 2 kinds (6 O at a mean 2.28 Å in the crystal). -3 is never the stable charge. Its own record has further notes. In Sb_Y(-3), Sb has left its site. In Sb_Y(-4), Sb has left its site. The search for starts, in HSE06 or r²SCAN, met a state well under its own lowest Sb_Y(-4), at this charge or another, in which the host had rearranged further or another defect had formed. That state wasn't taken as a start.", "HSE06": 5.01, "DD-r²SCAN": 5.8, "HISS": 5.7, "r²SCAN": 4.33}, {"member": "Sb_Hf in hafnon, HfSiO₄", "note": "-3 is never the stable charge. -4 is never the stable charge.", "HSE06": 6.71, "DD-r²SCAN": 7.42, "HISS": 7.43, "r²SCAN": 5.83}], "agreement": {"margin": 0.03, "all methods": {"on_each_member's_sign": {"agree": 2, "disagree": 0}, "on_each_pair's_order": {"agree": 1, "disagree": 0}}, "DD-r²SCAN against HSE06": {"on_each_member's_sign": {"agree": 2, "disagree": 0}, "on_each_pair's_order": {"agree": 1, "disagree": 0}, "mean_difference": 0.75, "mean_absolute_difference_as_percent_of_the_mean_size": 12.8, "mean_absolute_difference_in_changes_between_members_as_percent_of_their_mean_size": 4.7}, "HISS against HSE06": {"on_each_member's_sign": {"agree": 2, "disagree": 0}, "on_each_pair's_order": {"agree": 1, "disagree": 0}, "mean_difference": 0.705, "mean_absolute_difference_as_percent_of_the_mean_size": 12.0, "mean_absolute_difference_in_changes_between_members_as_percent_of_their_mean_size": 1.8}, "r²SCAN against HSE06": {"on_each_member's_sign": {"agree": 2, "disagree": 0}, "on_each_pair's_order": {"agree": 1, "disagree": 0}, "mean_difference": -0.78, "mean_absolute_difference_as_percent_of_the_mean_size": 13.3, "mean_absolute_difference_in_changes_between_members_as_percent_of_their_mean_size": 11.8}}}, {"quantity": "the mean of the two charges' relaxation energies, in eV", "methods_and_checks": ["DFT, in supercells of 120 to 224 sites, with the screened hybrid HSE06, r²SCAN with 1/ε∞ of exact exchange (DD-r²SCAN), the middle-range hybrid HISS and plain r²SCAN. Each has its own band edges and its own curves, along the line between the two charges' minima. A small v is a vacancy. These missed their lab check: 20 in HSE06, mostly in GaN, were too large by 0.17 eV on average (53% of their mean), as an offset and not a factor, though changes within a host were good to 28%."], "members": [{"member": "Sb_Y in bixbyite Y₂O₃", "note": "It lies on site 2 of Y's 2 kinds (6 O at a mean 2.28 Å in the crystal). -3 is never the stable charge. Its own record has further notes. In Sb_Y(-3), Sb has left its site. In Sb_Y(-4), Sb has left its site.", "HSE06": 1.03, "DD-r²SCAN": 1.06, "HISS": 1.08, "r²SCAN": 0.99}, {"member": "Sb_Hf in hafnon, HfSiO₄", "note": "-3 is never the stable charge. -4 is never the stable charge. r²SCAN's rests on an extended curve.", "HSE06": 1.35, "DD-r²SCAN": 1.47, "HISS": 1.49, "r²SCAN": 1.28}], "agreement": {"margin": 0.03, "all methods": {"on_each_member's_sign": {"agree": 2, "disagree": 0}, "on_each_pair's_order": {"agree": 1, "disagree": 0}}, "DD-r²SCAN against HSE06": {"on_each_member's_sign": {"agree": 2, "disagree": 0}, "on_each_pair's_order": {"agree": 1, "disagree": 0}, "mean_difference": 0.075, "mean_absolute_difference_as_percent_of_the_mean_size": 6.3, "mean_absolute_difference_in_changes_between_members_as_percent_of_their_mean_size": 28.1}, "HISS against HSE06": {"on_each_member's_sign": {"agree": 2, "disagree": 0}, "on_each_pair's_order": {"agree": 1, "disagree": 0}, "mean_difference": 0.095, "mean_absolute_difference_as_percent_of_the_mean_size": 8.0, "mean_absolute_difference_in_changes_between_members_as_percent_of_their_mean_size": 28.1}, "r²SCAN against HSE06": {"on_each_member's_sign": {"agree": 2, "disagree": 0}, "on_each_pair's_order": {"agree": 1, "disagree": 0}, "mean_difference": -0.055, "mean_absolute_difference_as_percent_of_the_mean_size": 4.6, "mean_absolute_difference_in_changes_between_members_as_percent_of_their_mean_size": 9.4}}}, {"quantity": "the classical barrier to capturing an electron, in eV, where the level is in the gap and the curves give one under 2.5", "methods_and_checks": ["DFT, in supercells of 120 to 224 sites, with the screened hybrid HSE06, r²SCAN with 1/ε∞ of exact exchange (DD-r²SCAN), the middle-range hybrid HISS and plain r²SCAN. Each has its own band edges and its own curves, along the line between the two charges' minima. A small v is a vacancy. These missed their lab check: half of 16 in HSE06 were 0.12 to 2.3 eV where the measured activation energy is under 0.09, so a high one doesn't show that the real capture is slow."], "members": [{"member": "Sb_Y in bixbyite Y₂O₃", "note": "It lies on site 2 of Y's 2 kinds (6 O at a mean 2.28 Å in the crystal). -3 is never the stable charge. Its own record has further notes. In Sb_Y(-3), Sb has left its site. In Sb_Y(-4), Sb has left its site.", "HSE06": 0.04, "DD-r²SCAN": 0.0, "HISS": 0.03}, {"member": "Sb_Hf in hafnon, HfSiO₄", "note": "-3 is never the stable charge. -4 is never the stable charge.", "DD-r²SCAN": 0.01, "HISS": 0.08}]}]}